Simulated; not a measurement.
{"formula": "C6H4Ag2N8", "space_group": "Pna2_1", "property": "point defect", "of": {"defect": "O on N's site", "site": ["N", "4a", 0.1491, 0.2803, 0.4725]}, "method": {"name": "HSE06 supercell at one k-point, with the atoms held where r²SCAN+rVV10 left them after a search in PBEsol, and corrected for its size", "program": "VASP 6.6.1, with our DFT code for the band gap and the permittivities, and pydefect 0.10.1 for the correction"}, "notes": ["Only the nearest neighbours are listed, so longer bonds may be left out.", "The remaining notes are on the crystal's structure and ground state.", "r²SCAN makes azides too stable beside N₂. So an azide can seem stable though the real one would release energy by giving off N₂.", "The gap in r²SCAN+rVV10 is typically 20 to 30% too narrow, by our tests."], "caution": "Some of these results are doubtful; see the notes after them.", "structure": {"cell": {"a": 12.65, "b": 3.493, "c": 19.871}, "sites": [["Ag", "4a", 0.1447, 0.1579, 0], ["Ag", "4a", 0.15, 0.7929, 0.3896], ["C", "4a", 0.1386, 0.6438, 0.6753], ["C", "4a", 0.1427, 0.3927, 0.7907], ["C", "4a", 0.1543, 0.9729, 0.1542], ["C", "4a", 0.1883, 0.7113, 0.6145], ["C", "4a", 0.1969, 0.9052, 0.2173], ["C", "4a", 0.1964, 0.4846, 0.7281], ["N", "4a", 0.0079, 0.6694, 0.0359], ["N", "4a", 0.0194, 0.2742, 0.8595], ["N", "4a", 0.0374, 0.3787, 0.7966], ["N", "4a", 0.0693, 0.305, 0.5036], ["N", "4a", 0.1101, 0.2265, 0.8917], ["N", "4a", 0.1491, 0.2803, 0.4725], ["N", "4a", 0.1889, 0.2986, 0.8491], ["N", "4a", 0.2103, 0.1219, 0.1032], ["H", "4a", 0.0558, 0.7122, 0.6817], ["H", "4a", 0.0734, 0.8957, 0.1426], ["H", "4a", 0.1461, 0.8384, 0.573], ["H", "4a", 0.1472, 0.7795, 0.2559]], "relaxed_in": "r²SCAN+rVV10", "starting_structure": "a measured one from the Crystallography Open Database"}, "values": {"host_band_gap_eV": 2.84, "stable_charges": [1, 0, -1], "transition_levels": [{"charges": "+1/0", "above_valence_band_eV": 1.45, "below_conduction_band_eV": 1.4}, {"charges": "0/-1", "above_valence_band_eV": 1.8, "below_conduction_band_eV": 1.04}]}, "ground_state": {"method": "r²SCAN+rVV10", "program": "our DFT code", "energy_above_hull_meV_per_atom": 359, "magnetic_order": "none"}, "notes_on_the_results": {"notes": ["Charges from +1 to −1 were calculated, in a supercell of 240 atoms whose images lie 10.5 Å apart. There, at one mean-value k-point, away from Γ, VASP relaxed twelve defect structures with PBEsol, and then, with r²SCAN+rVV10, the best at each charge that the defect held. A relaxation stops, often at its first step in the second functional, once it is predicted to gain under 4 meV more in the first or 8 meV in the second, and that gain is counted. One that runs out of steps may have up to 50 meV left. The size correction (after Kumagai and Oba) uses a static permittivity taken as 4.9 to 6.0 by axis. In our DFT code's perturbation theory with r²SCAN a polar vibration is too near zero in frequency to fix the permittivity, and that vibration is taken as real and very soft. Of three sites it is on the one that is lowest at a charge of +1, by 1.03 and 1.75 eV in PBEsol. Its other charges were started only there, and on another site its levels may differ. Of the eight sites that N has, only three were calculated.", "VASP then ran HSE06 on three of the defect's structures and on the perfect cell, with the atoms held. Those are the states that were stable in r²SCAN or might become so, and the hybrid hasn't tested any other charge. The valence-band top is the perfect cell's highest level, moved by r²SCAN's step from its k-point to the true top, and the gap of 2.8 eV is HSE06's by our DFT code.", "As the Fermi level rises through the gap, the defect's charge goes from +1 to 0, then −1. (+1/0) lies 1.45 eV above the valence-band top and 1.40 eV below the conduction-band bottom. (0/−1) lies 1.80 eV above the valence-band top and 1.04 eV below the conduction-band bottom.", "Counting from the valence-band top, the study from r²SCAN+rVV10's energies, in the same gap, has (+1/0) at 0.87 eV; (0/−1) at 1.84 eV.", "At a charge of +1, it has 1 N at 1.20 Å, where N had 1 N at 1.19 Å. At a charge of 0, with one unpaired electron and 75% of the atoms' spin on one O and one Ag, it has 4 Ag at 2.13 to 2.40 Å and 1 H at 2.38 Å, where N had 1 N at 1.19 Å, 1 Ag at 2.43 Å and 1 H at 2.52 Å (of which 1 N is now 3.08 Å away), and lies 1.1 Å off the site, and one N atom has moved 1.0 Å away from the defect's site. At a charge of −1, it has 4 Ag at 2.07 to 2.37 Å and 1 H at 2.30 Å, where N had 1 N at 1.19 Å and 1 Ag at 2.43 Å (of which 1 N is now 2.72 Å away), and lies 0.8 Å off the site, and one N atom has moved 1.0 Å away from the defect's site.", "At a charge of 0, HSE06 leaves a force of 1.6 eV/Å, net of any in the perfect cell, on an atom, so that state might gain up to some tenths of an eV by relaxing.", "HSE06 often makes so wide a gap too narrow, by a few tenths of an eV or, in the widest, by over 2 eV, so levels may lie further from one edge or both than is given, and one just inside the true gap may be missed.", "The remaining notes are on the crystal's structure and ground state.", "Its volume ends 5% smaller than in the measured structure from which it began."], "on_the_method": {"known_error": "Twenty donors' levels were 0.13 eV from measured ones on average, but the eight deeper than 0.1 eV were 0.3 off and the worst 1.2."}}, "run_times": {"this_property": ["Our DFT code, r²SCAN single point, 2 runs (80 atoms): 19 s (12 k-points) and 85 s (54 k-points) on 16 vCPUs (Intel Xeon).", "Our DFT code, r²SCAN single point with band energies, 3 runs (80 atoms): from 30 s (12 k-points, bands at 8 k-points) to 48 s (24 k-points, bands at 4 k-points) on 16 vCPUs (Intel Xeon), summing to 2.0 min.", "Our DFT code, HSE06 single point with band energies (80 atoms, 10 k-points, bands at 2 k-points): 6.5 min on 32 vCPUs (Intel Xeon).", "Our DFT code, r²SCAN DFPT Γ-point phonons, permittivity and Born charges with their ground state (80 atoms, 20 k-points, further k-points of its own for the field's response): 26 min on 16 vCPUs (Intel Xeon).", "pydefect, finite-size charge corrections, 13 runs: 3 to 6 s each on 4 vCPUs, summing to 52 s.", "Its runs, timed or not, include those on the perfect crystal, and the semilocal search for the defect's structures."]}}